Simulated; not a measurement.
{"formula": "C16H12N2O4S", "space_group": "P-1", "property": "spin–orbit splittings at the band edges", "method": {"name": "r²SCAN with spin–orbit coupling", "program": "dft", "known_error": "In our tests on 11 semiconductors with no atom heavier than tellurium, r²SCAN's split-off energies were typically 5% under the measured ones (in Carrier and Wei, arXiv:cond-mat/0403409), while its gaps are usually too narrow, and its spin splittings have had only one test against measurement (Sakano et al., arXiv:1205.3005)."}, "notes": ["The bands, and so the gap, were made self-consistent with spin–orbit coupling, with no atom moved.", "The crystal has an inversion, which with time reversal keeps every level twofold, so no band's spins are split.", "Coordinates of k are in the reciprocal axes of the conventional cell.", "The remaining notes are on the crystal's structure and ground state.", "In a crystal of molecules, the gap in r²SCAN+rVV10 was typically 35 to 45% narrower than by G₀W₀ in our tests."], "values": {"r²SCAN_gap_without_the_coupling_eV": 2.59, "r²SCAN_gap_with_the_coupling_eV": 2.59, "valence_top_at": "zone-boundary point k = (−0.5, 0.5, 0.5)", "conduction_bottom_at": "zone-boundary point k = (0, 0, 0.5)", "valence_spin_splitting_meV": 0, "valence_spin_splitting_coefficient_α_eV_Å": 0, "conduction_spin_splitting_meV": 0, "conduction_spin_splitting_coefficient_α_eV_Å": 0}, "structure": {"cell": {"a": 4.787, "b": 11.511, "c": 13.267, "alpha": 106.44, "beta": 99.32, "gamma": 99.31}, "sites": [["C", "2i", 0.039, 0.1986, 0.1993], ["C", "2i", 0.0425, 0.2488, 0.8666], ["C", "2i", 0.108, 0.2156, 0.7608], ["C", "2i", 0.1372, 0.6628, 0.1046], ["C", "2i", 0.1526, 0.1622, 0.291], ["C", "2i", 0.156, 0.1929, 0.9425], ["C", "2i", 0.1852, 0.6489, 0.2881], ["C", "2i", 0.2319, 0.1271, 0.4671], ["C", "2i", 0.2451, 0.6092, 0.1862], ["C", "2i", 0.2913, 0.6024, 0.3691], ["C", "2i", 0.3222, 0.077, 0.2957], ["C", "2i", 0.3192, 0.0927, 0.92], ["C", "2i", 0.3652, 0.0564, 0.396], ["C", "2i", 0.4197, 0.5224, 0.166], ["C", "2i", 0.4706, 0.5234, 0.7539], ["C", "2i", 0.4634, 0.5165, 0.3475], ["H", "2i", 0.026, 0.7024, 0.9481], ["H", "2i", 0.2313, 0.1327, 0.5499], ["H", "2i", 0.2481, 0.0356, 0.8362], ["H", "2i", 0.2409, 0.6356, 0.4474], ["H", "2i", 0.2896, 0.0375, 0.9736], ["H", "2i", 0.3307, 0.5885, 0.7689], ["H", "2i", 0.4203, 0.1963, 0.1442], ["H", "2i", 0.4044, 0.0281, 0.2285], ["H", "2i", 0.4495, 0.5193, 0.5896], ["H", "2i", 0.4701, 0.4933, 0.0871], ["H", "2i", 0.4495, 0.8668, 0.0658], ["H", "2i", 0.4891, -0.0087, 0.4135], ["O", "2i", 0.0221, 0.7353, 0.3137], ["O", "2i", 0.1915, 0.7663, 0.8128], ["O", "2i", 0.206, 0.633, 0.0148], ["O", "2i", 0.2669, 0.1478, 0.7281], ["N", "2i", 0.105, 0.232, 0.0401], ["N", "2i", 0.2003, 0.1876, 0.1222], ["S", "2i", 0.0488, 0.2166, 0.4109]], "relaxed_in": "r²SCAN+rVV10", "starting_structure": "a measured one from the Crystallography Open Database"}, "ground_state": {"method": "r²SCAN+rVV10", "program": "dft", "energy_above_hull_meV_per_atom": 248, "magnetic_order": "none"}, "notes_on_the_results": {"notes": ["Without the coupling, neither edge is a threefold level that lies clear of the other bands, so no split-off energy is given."]}, "run_times": {"this_property": ["r²SCAN single point, 2 runs (70 atoms): 15 s (16 k-points) and 16 s (72 k-points) on 16 vCPUs.", "r²SCAN single point with band energies, 4 runs (70 atoms, 16 k-points): from 14 s (bands at 30 k-points) to 51 s (bands at 80 k-points) on 16 vCPUs, summing to 2.4 min.", "r²SCAN+SOC single point with band energies (70 atoms, 16 k-points, with a search for the band edges over many further k-points): 45 s on 16 vCPUs (Intel Xeon).", "Together these used 58 vCPU-minutes."]}}